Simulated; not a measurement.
{"formula": "CaMnBi2", "space_group": "P4/nmm", "property": "dilute substitutional solute", "of": {"solute": "As"}, "method": {"name": "r²SCAN+rVV10 supercell, relaxed in a fixed cell and corrected for its strain", "program": "dft", "known_error": "In pure non-magnetic metals, plain r²SCAN missed 22 measured heats of solution by 0.13 eV on average and up to 0.5, 32 changes of volume by 0.6 Å³ and up to 3.8, with transition metals' the worst, and 18 bindings with a vacancy by 0.07 eV and up to 0.2, and all three heats at saturation were 0.3 to 0.7 eV too high; no compound was checked; no magnet was checked in this functional."}, "notes": ["One atom of As took the place of one of Bi or Mn or Ca in an antiferromagnetic supercell of 48 atoms that repeats every 10.0 Å, and the atoms were relaxed in the fixed cell. Each of four unlike sites was calculated.", "An element's sites are numbered in the order in which the structure lists them.", "The values leave out spin–orbit coupling.", "The remaining notes are on the crystal's structure and ground state.", "r²SCAN+rVV10 can give a metal moments that are too large, or that the real one lacks, and can choose the wrong order."], "structure": {"origin_choice": 2, "cell": {"a": 4.472, "c": 11.052}, "sites": [["Ca", "2c", 0.25, 0.25, 0.2696], ["Mn", "2a", 0.75, 0.25, 0], ["Bi", "2b", 0.75, 0.25, 0.5], ["Bi", "2c", 0.25, 0.25, 0.8404]], "relaxed_in": "r²SCAN+rVV10", "starting_structure": "a measured one from the Crystallography Open Database"}, "values": {"replaces": "Bi", "site": ["Bi", "2c", 0.25, 0.25, 0.8404], "heat_of_solution_from_its_element_eV": -0.94, "chemical_potential_of_the_replaced_atom_for_that_heat_from_its_element_eV": -0.12, "heat_of_solution_at_saturation_eV": 0.35, "change_of_volume_Å3_per_solute_atom": -10.8}, "ground_state": {"method": "r²SCAN+rVV10", "program": "dft", "energy_above_hull_meV_per_atom": 0, "magnetic_order": "antiferromagnetic"}, "notes_on_the_results": {"notes": ["Its heat of solution on Bi2 is −0.94 eV, counted from grey As (space group R-3m), so dissolving it gives off heat. That is for the growth of the host that favours the solute most, with a chemical potential, counted from the element at 0 K, of −0.12 eV for Bi, in equilibrium with elemental Mn and solid Ca₂₁Mn₄Bi₁₈. The heat would be −0.35 eV on Bi1, 0.96 eV on Mn and 1.15 eV on Ca, in the growth that favours each. So those differences needn't be site preferences. The As prefers the site of Bi2 to that of Mn by 2.05 eV where the host is grown poorest in Bi, the site of Bi2 to that of Mn by 1.78 eV where it is poorest in Mn, and the site of Bi2 to that of Mn by 1.83 eV where it is poorest in Ca. At saturation the heat on Bi2 is 0.35 eV, with chemical potentials, counted from the elements at 0 K, of −1.17 eV for As and 0.00 eV for Bi, in equilibrium with solid CaBi₂ from the Materials Project and solid CaMn₂As₂ from the Materials Project. The higher the heat at saturation, the less dissolves.", "With the As on Bi2, relaxing moves the nearest atoms: 4 Mn by 0.10 Å inwards; 4 Ca by 0.11 Å inwards. The As ends 0.25 Å off the site, and as nearest neighbours has 4 Mn at 2.60 Å and 4 Ca at 3.37 Å. By the cell's stress and the host's bulk modulus, each atom of As would shrink the crystal by 10.8 Å³, or 39% of a mean atom's volume. The As has next to no moment.", "On Bi1 the As would change the volume by −13.5 Å³, has next to no moment, and has 4 Bi at 2.90 to 3.26 Å and 4 Ca at 3.20 to 3.32 Å. On Mn it would change the volume by +4.7 Å³, ends 0.71 Å off the site, has a moment of 0.12 μB, and has 2 Mn at 2.53 Å and 1 Bi at 2.77 Å. On Ca it would change the volume by +7.2 Å³, ends 0.95 Å off the site, has next to no moment, and has 4 Bi at 2.86 to 2.89 Å.", "No site between the atoms was calculated. Each cell was relaxed again after the As had been pushed 0.3 Å off its place, so that no symmetry could hold it. That lowered the cell's energy by 0.04 eV for the lone As on Bi1, and the results above are for that form. A lower form may still have been missed. Zero-point motion and the entropy of vibrations are left out.", "The remaining notes are on the crystal's structure and ground state.", "Spin–orbit coupling takes the ground state's density of states at the Fermi level from 0.23 to 0.31 per eV per atom."]}, "run_times": {"this_property": ["Choice of a supercell: 2 s on 16 vCPUs (Intel Xeon).", "r²SCAN+rVV10 single point, 12 runs (spin-polarised): from 1.9 min (8 atoms, 720 k-points) to 23 min (48 atoms, 120 k-points) on 16 vCPUs (Intel Xeon), summing to 2.3 h.", "r²SCAN+rVV10 relaxation in a fixed cell, 14 runs (48 atoms, 12 k-points, spin-polarised): from 1.9 min (5 steps) to 8.9 min (15 steps) on 16 vCPUs (Intel Xeon), summing to 57 min.", "Together these used 52 vCPU-hours.", "Its runs, timed or not, include those on the perfect crystal, but not any shared ones behind its elements' energies and its competing phases."]}}